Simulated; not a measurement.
{"material": "amorphous SiO₂/largely crystalline HfO₂ with an oxide layer of 50% In and 50% Li", "family": "dipole layers between amorphous silica and largely crystalline hafnia", "design": {"dopant": "Li", "codopant": "In", "share": 50}, "added_cations_1e14_per_cm2": {"In": 3.63, "Li": 3.63}, "method": "Learned potentials made this structure. NEP89 quenched the two films, and PET-MAD relaxed them, and then, with every mass set to 25 u, melted the middle of the stack at 5000 K, held it at 3200 K for 4.5 ps, cooled it to 1400 K in 9 ps and then to 100 K, and relaxed it. r²SCAN at 500 eV (PAW, Γ point, dipole correction) then relaxed it for up to 12 steps, towards 0.12 eV/Å. Atoms tagged 0 stayed where the potentials put them, and those tagged 2 moved as one body. The undoped stacks' and crystalline oxides' values were calculated beforehand in the DFT code, with the same PAW files. A threshold shift is the vacuum step of a blank, which is the same stack with a layer of HfO₂, less this stack's.", "check_against_measurements": "This method missed its check: for six elements, differences between mean shifts were 0.32 V off, where 0.25 was allowed and predicting no change gives 0.44. That supports a large change's direction, and not its size. The other quantities are unchecked. No measured shift was compared for In. No measured shift was compared for Li.", "limits": "There is no silicon channel, gate metal or fixed charge, and the layer was put at the interface by hand. The potentials have no explicit long-range electrostatics. PET-MAD's energies favour large dipoles more than r²SCAN's do, so it probably exaggerates differences between layers. The slab's free faces can set its gap. The melt's height is fixed by an assumed volume for each oxide, which the added thickness mostly repeats.", "note": "This is one small glass. Its step scatters from glass to glass by 0.6 to 1.2 V, depending on the layer, so only the mean of many is a prediction. A state's shares are as the DFT code divides it among the atoms, and another division would give other shares.", "zero_of_the_shifts": "The blank only adds HfO₂ to HfO₂, which should shift nothing, yet its vacuum step lies 0.26 ± 0.05 V from that of the stack with no layer, for an unknown cause. So the zero of these shifts is unsure by about that much, and those from the blank were mostly more negative than the measured ones.", "threshold_shift_of_all_cells_V": {"mean": -0.662, "standard_error": 0.074, "cells": 127, "mean_from_the_stack_with_no_layer": -0.394}, "r2SCAN": {"vacuum_step_hafnia_less_silica_eV": -0.354, "slab_gap_eV": 3.523, "highest_filled_state_shares": {"Si": 0.0, "O": 0.95, "Hf": 0.01, "Li": 0.0, "In": 0.04}, "lowest_empty_state_shares": {"Si": 0.05, "O": 0.57, "Hf": 0.05, "Li": 0.03, "In": 0.31}, "threshold_shift_V": -1.262, "largest_force_left_eV_per_angstrom": 0.077, "dopants": {"In": {"effective_coordination_number": 4.65, "oxygen_bond_angstrom": 2.127, "share_of_its_oxygens_on_Si": 0.44, "share_of_its_oxygens_on_Hf": 0.56}, "Li": {"effective_coordination_number": 3.41, "oxygen_bond_angstrom": 2.018, "share_of_its_oxygens_on_Si": 0.71, "share_of_its_oxygens_on_Hf": 0.36}}, "Si_O_Si_bridges": 43, "oxygens_on_one_Si": 10, "O_O_bonds": 0}, "structure_from_the_learned_potentials": {"cell_angstrom": [10.5, 10.5, 28.0], "elements": "Si O Si O O O O O O Si O O O O Si Si O Si O Si O O O O Si O Si Si O O Si O O Si Si Si O O O Si O Si O O O Si Si Si Si O O O O O O O O O O O Si Si O O Si O O Si O O O O Hf O O O O O O O O O O O Hf Hf Hf O Hf O O O O O Hf Hf O O Hf O Hf O O O Hf O O O O Hf Hf O O Hf O O O O Hf Hf O O Hf Hf O O Hf O O Hf O O O Hf Hf O O O Hf O Hf O Hf O O O O Li In In Li O In Li O Li O O O In", "tags": "1110101011001010111000011000011000001001101011011110011011100010000111001111212221121112122211122121222212112221222121112112111221111221122122221111111111111111", "positions_angstrom": [[3.763, 8.459, 14.101], [10.394, 1.201, 10.385], [5.048, 9.605, 11.398], [9.895, 1.526, 6.148], [5.732, 5.778, 12.463], [2.95, 8.216, 5.426], [4.347, 8.903, 12.649], [3.954, 6.67, 8.85], [6.726, 3.337, 12.389], [7.683, 2.492, 13.438], [7.539, 0.433, 5.379], [5.524, 9.154, 5.351], [1.927, 7.426, 11.464], [8.316, 4.594, 7.791], [9.132, 6.639, 12.261], [4.426, 3.384, 8.674], [10.134, 6.26, 16.735], [6.942, 5.258, 8.687], [2.207, 2.219, 10.421], [0.412, 2.685, 6.691], [1.203, 8.597, 7.337], [1.874, 0.763, 8.315], [1.94, 2.366, 6.274], [5.239, 8.656, 10.076], [8.007, 9.411, 11.445], [10.326, 4.081, 6.126], [7.068, 9.426, 5.821], [8.041, 10.284, 8.42], [0.317, 2.795, 8.32], [6.559, 9.83, 12.054], [10.03, 1.06, 12.004], [9.375, 7.399, 7.371], [2.1, 6.208, 6.92], [9.219, 7.242, 5.754], [4.06, 9.236, 6.08], [2.875, 1.327, 7.125], [8.949, 2.16, 12.434], [3.12, 4.274, 8.345], [8.546, 5.795, 5.428], [6.898, 4.862, 11.875], [3.976, 6.854, 14.346], [1.636, 7.568, 6.147], [6.418, 6.821, 8.399], [5.764, 4.244, 8.32], [7.276, 5.047, 10.256], [3.675, 2.002, 11.19], [8.265, 1.59, 6.256], [5.063, 7.824, 8.697], [0.842, 6.949, 10.454], [4.592, 2.984, 10.236], [7.795, 9.98, 9.942], [0.289, 7.352, 5.221], [3.415, 0.221, 6.081], [10.09, 6.104, 11.056], [4.298, 0.484, 10.993], [9.588, 9.929, 8.085], [8.253, 5.37, 12.632], [3.513, 2.367, 12.732], [8.206, 7.826, 11.608], [7.849, 1.303, 7.835], [10.303, 8.498, 8.134], [2.657, 5.803, 8.394], [1.341, 5.851, 9.334], [7.112, 9.356, 7.453], [8.732, 4.411, 6.247], [4.313, 8.902, 7.631], [8.168, 8.371, 5.219], [1.076, 1.705, 9.398], [0.786, 1.109, 13.007], [0.105, 8.168, 9.663], [4.19, 2.051, 7.771], [7.878, 3.098, 5.755], [4.376, 9.871, 17.201], [1.331, 4.761, 12.879], [0.722, 5.722, 19.127], [9.681, 0.722, 17.001], [0.732, 4.228, 22.78], [7.622, 2.102, 17.152], [4.233, 4.228, 22.78], [0.733, 9.477, 22.78], [9.485, 1.818, 20.77], [5.465, 0.994, 16.79], [0.946, 2.946, 18.41], [7.733, 9.476, 22.779], [5.905, 7.308, 18.569], [9.11, 7.678, 15.446], [4.515, 4.668, 17.31], [4.234, 9.476, 22.78], [2.479, 6.892, 18.687], [5.984, 9.794, 20.96], [5.982, 1.821, 20.771], [9.484, 9.793, 20.959], [5.517, 4.074, 15.607], [2.576, 5.518, 17.175], [0.741, 4.479, 17.088], [2.482, 8.326, 22.351], [4.23, 7.036, 22.718], [7.721, 6.046, 15.498], [9.484, 3.077, 22.353], [8.231, 3.4, 14.679], [4.234, 5.661, 21.25], [7.736, 4.227, 22.781], [7.736, 7.035, 22.72], [4.235, 1.787, 22.727], [9.617, 7.007, 18.589], [2.483, 4.546, 20.962], [3.89, 8.265, 18.359], [0.952, 8.213, 18.536], [9.484, 4.541, 20.958], [5.984, 3.076, 22.354], [9.484, 8.326, 22.351], [5.487, 6.415, 16.887], [0.734, 7.035, 22.724], [4.235, 0.414, 21.254], [2.478, 7.072, 20.766], [4.306, 5.831, 19.153], [0.734, 1.786, 22.726], [2.4, 0.16, 17.18], [7.634, 4.091, 16.402], [0.499, 9.751, 17.306], [2.485, 1.824, 20.772], [2.162, 8.522, 14.04], [9.436, 1.996, 18.506], [2.484, 3.078, 22.355], [0.627, 0.552, 19.143], [9.061, 8.601, 17.534], [2.444, 1.615, 18.666], [5.985, 4.544, 20.962], [5.984, 7.069, 20.768], [5.976, 1.971, 18.522], [7.724, 6.37, 18.993], [7.716, 0.865, 19.177], [6.252, 9.117, 17.794], [7.735, 0.411, 21.253], [0.733, 5.663, 21.25], [6.274, 3.941, 18.144], [4.286, 0.573, 19.115], [7.734, 1.785, 22.722], [0.735, 0.414, 21.254], [7.74, 9.076, 15.142], [7.736, 5.66, 21.251], [9.487, 7.069, 20.768], [5.984, 8.326, 22.35], [2.485, 9.798, 20.963], [9.277, 3.904, 17.631], [9.923, 7.183, 13.567], [3.878, 2.924, 18.126], [10.107, 4.591, 9.28], [7.662, 10.426, 16.726], [1.707, 2.939, 13.623], [5.469, 2.058, 15.09], [1.318, 3.442, 15.584], [1.816, 6.588, 13.379], [6.55, 10.029, 14.005], [9.292, 10.1, 12.141], [0.82, 9.773, 13.928], [4.455, 9.348, 15.26], [0.168, 9.01, 15.543], [6.857, 1.303, 14.099], [5.828, 5.955, 14.538]]}, "structure_after_r2SCAN": {"cell_angstrom": [10.5, 10.5, 28.0], "elements": "Si O Si O O O O O O Si O O O O Si Si O Si O Si O O O O Si O Si Si O O Si O O Si Si Si O O O Si O Si O O O Si Si Si Si O O O O O O O O O O O Si Si O O Si O O Si O O O O Hf O O O O O O O O O O O Hf Hf Hf O Hf O O O O O Hf Hf O O Hf O Hf O O O Hf O O O O Hf Hf O O Hf O O O O Hf Hf O O Hf Hf O O Hf O O Hf O O O Hf Hf O O O Hf O Hf O Hf O O O O Li In In Li O In Li O Li O O O In", "tags": "1110101011001010111000011000011000001001101011011110011011100010000111001111212221121112122211122121222212112221222121112112111221111221122122221111111111111111", "positions_angstrom": [[3.576, 8.534, 13.876], [10.342, 1.191, 10.328], [4.986, 9.63, 11.257], [9.895, 1.526, 6.148], [5.614, 5.777, 12.244], [2.95, 8.216, 5.426], [4.145, 8.947, 12.413], [3.954, 6.67, 8.85], [6.618, 3.317, 12.297], [7.603, 2.522, 13.359], [7.539, 0.433, 5.379], [5.524, 9.154, 5.351], [1.857, 7.404, 11.444], [8.316, 4.594, 7.791], [9.041, 6.61, 12.148], [4.426, 3.384, 8.674], [9.918, 6.362, 16.419], [6.946, 5.254, 8.644], [2.169, 2.221, 10.429], [0.412, 2.685, 6.691], [1.203, 8.597, 7.337], [1.874, 0.763, 8.315], [1.94, 2.366, 6.274], [5.277, 8.659, 9.992], [7.927, 9.413, 11.435], [10.326, 4.081, 6.126], [7.068, 9.426, 5.821], [8.041, 10.284, 8.42], [0.317, 2.795, 8.32], [6.456, 9.841, 11.989], [9.944, 1.063, 11.932], [9.375, 7.399, 7.371], [2.1, 6.208, 6.92], [9.219, 7.242, 5.754], [4.06, 9.236, 6.08], [2.875, 1.327, 7.125], [8.846, 2.151, 12.346], [3.12, 4.274, 8.345], [8.546, 5.795, 5.428], [6.811, 4.845, 11.776], [3.795, 6.931, 14.106], [1.636, 7.568, 6.147], [6.415, 6.807, 8.327], [5.764, 4.244, 8.32], [7.298, 5.021, 10.194], [3.652, 2.008, 11.156], [8.265, 1.59, 6.256], [5.071, 7.801, 8.649], [0.796, 6.924, 10.421], [4.559, 3.027, 10.244], [7.768, 10.007, 9.937], [0.289, 7.352, 5.221], [3.415, 0.221, 6.081], [9.996, 6.071, 10.935], [4.288, 0.524, 10.833], [9.588, 9.929, 8.085], [8.154, 5.358, 12.541], [3.522, 2.296, 12.727], [8.114, 7.822, 11.539], [7.849, 1.303, 7.835], [10.303, 8.498, 8.134], [2.657, 5.803, 8.394], [1.328, 5.849, 9.308], [7.112, 9.356, 7.453], [8.732, 4.411, 6.247], [4.313, 8.902, 7.631], [8.168, 8.371, 5.219], [1.055, 1.704, 9.384], [0.717, 1.133, 12.901], [0.084, 8.173, 9.661], [4.19, 2.051, 7.771], [7.878, 3.098, 5.755], [4.143, 10.043, 16.885], [1.379, 4.748, 12.692], [0.503, 5.856, 18.79], [9.36, 0.853, 16.66], [0.471, 4.386, 22.434], [7.356, 2.301, 16.875], [3.972, 4.386, 22.434], [0.472, 9.635, 22.435], [9.224, 1.977, 20.425], [5.206, 1.178, 16.432], [0.686, 3.091, 18.152], [7.472, 9.634, 22.434], [5.677, 7.505, 18.218], [8.883, 7.83, 15.204], [4.246, 4.815, 17.002], [3.973, 9.634, 22.434], [2.24, 7.067, 18.347], [5.723, 9.952, 20.615], [5.721, 1.979, 20.425], [9.223, 9.951, 20.614], [5.283, 4.202, 15.303], [2.326, 5.704, 16.818], [0.517, 4.611, 16.834], [2.221, 8.484, 22.005], [3.969, 7.194, 22.372], [7.53, 6.177, 15.219], [9.223, 3.235, 22.007], [8.113, 3.489, 14.541], [3.973, 5.819, 20.904], [7.474, 4.385, 22.435], [7.475, 7.193, 22.375], [3.974, 1.945, 22.381], [9.38, 7.122, 18.261], [2.222, 4.704, 20.616], [3.663, 8.424, 18.011], [0.706, 8.357, 18.186], [9.223, 4.699, 20.612], [5.723, 3.234, 22.008], [9.223, 8.484, 22.006], [5.28, 6.547, 16.568], [0.472, 7.193, 22.379], [3.974, 0.572, 20.909], [2.217, 7.23, 20.421], [4.046, 5.986, 18.804], [0.473, 1.944, 22.38], [2.141, 0.292, 16.838], [7.397, 4.283, 16.201], [0.214, 9.908, 16.98], [2.224, 1.982, 20.426], [1.986, 8.582, 13.93], [9.161, 2.118, 18.198], [2.222, 3.236, 22.009], [0.345, 0.693, 18.785], [8.836, 8.68, 17.186], [2.177, 1.757, 18.315], [5.724, 4.702, 20.616], [5.723, 7.228, 20.423], [5.72, 2.12, 18.205], [7.47, 6.508, 18.636], [7.451, 1.044, 18.869], [6.027, 9.301, 17.417], [7.474, 0.569, 20.907], [0.472, 5.821, 20.905], [5.995, 4.1, 17.861], [4.03, 0.723, 18.764], [7.472, 1.943, 22.377], [0.474, 0.572, 20.908], [7.468, 9.141, 14.783], [7.475, 5.819, 20.905], [9.226, 7.227, 20.423], [5.722, 8.484, 22.004], [2.224, 9.956, 20.617], [9.041, 4.063, 17.384], [9.874, 7.149, 13.418], [3.596, 3.074, 17.781], [10.013, 4.624, 9.407], [7.334, 10.766, 16.098], [1.642, 2.945, 13.5], [5.107, 2.29, 14.579], [1.172, 3.483, 15.407], [1.654, 6.588, 13.35], [6.115, 10.04, 13.838], [9.227, 10.096, 12.114], [0.677, 9.809, 13.669], [4.336, 9.478, 14.938], [-0.111, 9.2, 15.205], [6.778, 1.316, 14.049], [5.65, 6.087, 14.305]]}, "run_times": ["melt and quench of 2 cells with the learned potential PET-MAD, 64 runs (160 atoms): 4,083 to 8,524 s each on 4 vCPUs (AMD EPYC).", "r²SCAN relaxation, 127 runs (160 atoms): 105 to 904 s each on 16 vCPUs (AMD EPYC, Intel Xeon).", "HSE06 single point, 4 runs (160 atoms): 442 to 1,433 s each on 16 vCPUs (AMD EPYC, Intel Xeon)."]}